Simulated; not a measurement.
{"formula": "LiP2", "space_group": "P2_1/c", "property": "relaxed structure and formation energy", "method": {"name": "r²SCAN", "program": "dft", "known_error": "On compounds other than oxides and halides in our tests, it missed measured formation enthalpies by 0.06 eV per atom and volumes by 1.6% on average. Its competing phases and elements may have used any of our builds. Put on one zero, their energies agreed within 0.13 meV per atom in nine of ten, but about one magnetic run in fifty ended in another state."}, "notes": ["A learned potential took the relaxation's first steps, and DFT finished it. No distortion of lower symmetry was looked for, except any that an order of spins or orbitals brings, so the crystal may be unstable against one.", "The hull is built from a list of measured and predicted phases of these elements, in the same method. Most of those were relaxed by a learned potential and then loosely by DFT, which in a few left the potential's cell as it was.", "A label such as P1 counts that element's sites, in the structure's order.", "The formation energy is relative to bcc Li and black P (measured enthalpies usually start from red P or else from white P, which lies higher).", "The gap in r²SCAN is typically 20 to 30% too narrow, by our tests."], "caution": "Some of these results are doubtful; see the notes after them.", "values": {"formation_energy_eV_per_atom": -0.474, "energy_above_hull_meV_per_atom": 0, "cohesive_energy_eV_per_atom": 3.26, "band_gap_eV": 1.34, "gap_is_direct": false, "least_direct_gap_eV": 1.73, "density_g_per_cm3": 2.05, "volume_Å3_per_atom": 18.56, "magnetic_order": "none", "dimensions_of_bonding": 3, "is_polar": false, "nearest_neighbours_Å": {"P–P": 2.19, "Li–P": 2.49}, "neighbours": {"Li": "4 P at 2.49 to 2.61 Å [LiP₄, with angles of 94 to 125°]", "P1": "2 P at 2.19 Å (104° apart) and 3 Li (1 at 2.54, 1 at 2.59 and 1 at 2.61 Å)", "P2": "3 P (2 at 2.19 and 1 at 2.25 Å) and 1 Li at 2.49 Å"}, "shortest_distances_of_other_pairs_Å": {"Li–Li": 2.78}, "lowest_mixture_of_other_formulas": [{"formula": "Li3P7", "space_group": "P2_12_12_1", "share_of_atoms": 0.833, "formation_energy_eV_per_atom": -0.432, "structure_is_from": "the Materials Project"}, {"formula": "LiP", "space_group": "P2_1/c", "share_of_atoms": 0.167, "formation_energy_eV_per_atom": -0.612, "structure_is_from": "the Materials Project"}], "energy_above_that_mixture_meV_per_atom": -12}, "structure": {"cell": {"a": 6.128, "b": 5.11, "c": 7.771, "beta": 113.75}, "sites": [["Li", "4e", 0.1472, 0.0465, 0.4059], ["P", "4e", 0.273, 0.7393, 0.6949], ["P", "4e", 0.409, 0.0886, 0.0861]], "relaxed_in": "r²SCAN", "before_relaxation": {"source": "a guess, made by putting other elements into another crystal's structure, and relaxing or resizing it with learned potentials", "space_group": "P2_1/c", "cell": {"a": 6.105, "b": 5.07, "c": 7.873, "beta": 113.53}, "sites": [["Li", "4e", 0.1458, 0.0447, 0.4081], ["P", "4e", 0.2716, 0.7344, 0.6949], ["P", "4e", 0.4118, 0.0918, 0.0867]]}}, "notes_on_the_results": {"notes": ["Through its 4 P, Li shares an edge with 1 Li, and corners with 4 Li (Li–P–Li 85 to 148°).", "Learned potentials relaxed some other structures of this formula and put them higher, and DFT didn't calculate them, so one may still be lower. The nearest is in space group P2_1, and is estimated to lie about 55 meV per atom higher.", "The relaxed crystal is itself among the listed phases, one built by analogy with a form of CuP₂.", "No moments survive from a start with parallel spins.", "The band gap is indirect, from a point near k = (0.02, 0.35, −0.01) to a point near k = (0, 0, 0.23). The least direct gap lies at a point near k = (0.01, 0, −0.18). Here k is in the reciprocal axes of the conventional cell."]}, "run_times": {"relaxation_and_ground_state": ["The learned potential PET-MAD, first guess at the structure, which DFT may not use (12 atoms): 12 s on 4 vCPUs (AMD EPYC).", "r²SCAN single point, 2 runs (12 atoms): 10 s (48 k-points, spin-polarised) and 11 s (200 k-points) on 4 vCPUs (Intel Xeon).", "r²SCAN relaxation (12 atoms, 48 k-points, 6 steps): 10 s on 4 vCPUs (Intel Xeon).", "r²SCAN single point with band energies (12 atoms, 48 k-points, bands at 108 k-points): 10 s on 16 vCPUs (Intel Xeon).", "r²SCAN single point with band energies, 2 runs (12 atoms, 48 k-points): 12 s (bands at 55 k-points) and 16 s (bands at 37 k-points) on 4 vCPUs (Intel Xeon).", "Together these used 7.4 vCPU-minutes."]}}